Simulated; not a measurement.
{"series": "H as an interstitial at the interfaces of RuAl (CsCl type)", "what_changes": "the other material or the faces that meet", "about": "These values are gathered from the members' own records, and the series may have further members that aren't given here. A pair of members is compared in the methods that have both. The methods disagree on it if two put it in opposite orders, each by more than any stated margin, and it's otherwise too close to tell if one is within that margin. Signs are counted likewise. A percentage is null where the mean size is within the margin. Agreement between methods doesn't show that they're right.", "quantities": [{"quantity": "segregation energy, in eV: the guest's lowest form at the interface less its lowest in the bulk, so negative where it's bound", "methods_and_checks": [{"for": ["coincidence interface of RuAl(110) with N-terminated TiN(111)", "coincidence interface of RuAl(110) with Si-terminated 3C-SiC(111)", "coincidence interface of RuAl(110) with Ti-terminated TiN(111)", "coincidence interface of RuAl(110) with Ti(0001)", "coincidence interface of RuAl(110) with Ta-terminated WC-type TaN(0001)", "metastable form of the coincidence interface of RuAl(110) with O-terminated α-quartz SiO2(0001)", "coincidence interface of RuAl(110) with O-terminated α-quartz SiO2(0001)"], "about": "r²SCAN relaxations, from a learned potential's search, with the other methods as single points on those structures, scaled to their own lattices. They're at 0 K, with one guest in a small periodic cell. A guest is kept to its named sort of site, in the bulk too, though it may prefer another. In our tests on 6 cases at interfaces, twice the area moved the lowest segregation energy by 0.04 eV on average (8% of the mean size, and at most 0.11 eV), and the change in the work of separation by 0.07 eV on average (8% of the mean size, and at most 0.18 eV). Harder searches on other potentials found a form over 0.05 eV lower, in the bulk or at the interface, in none of 20 random cases, and on the faces in 4 of 20. None of those tests had a compound wire or SiO2. An added guest in a conducting compound has many forms. Too few measurements could be compared to pass or fail our segregation energies at interfaces. Against the only one, a loosely measured enthalpy at Al's interface with Al₂O₃, r²SCAN bound the guest too weakly, by 57% of the measured size."}, {"for": ["coincidence interface of RuAl(110) with hcp Co(0001)"], "about": "A guest is kept to its named sort of site, in the bulk too, though it may prefer another. In our tests on 6 cases at interfaces, twice the area moved the lowest segregation energy by 0.04 eV on average (8% of the mean size, and at most 0.11 eV), and the change in the work of separation by 0.07 eV on average (8% of the mean size, and at most 0.18 eV). Harder searches on other potentials found a form over 0.05 eV lower, in the bulk or at the interface, in none of 20 random cases, and on the faces in 4 of 20. None of those tests had a compound wire or SiO2. An added guest in a conducting compound has many forms. Too few measurements could be compared to pass or fail our segregation energies at interfaces. Against the only one, a loosely measured enthalpy at Al's interface with Al₂O₃, r²SCAN bound the guest too weakly, by 57% of the measured size."}], "members": [{"member": "coincidence interface of RuAl(110) with N-terminated TiN(111)", "r²SCAN": -0.26, "PBEsol": -0.24, "RPBE": -0.24}, {"member": "coincidence interface of RuAl(110) with Si-terminated 3C-SiC(111)", "r²SCAN": -0.71, "PBEsol": -0.71, "RPBE": -0.67}, {"member": "coincidence interface of RuAl(110) with hcp Co(0001)"}, {"member": "coincidence interface of RuAl(110) with Ti-terminated TiN(111)", "r²SCAN": -0.63, "PBEsol": -0.64, "RPBE": -0.6}, {"member": "coincidence interface of RuAl(110) with Ti(0001)", "note": "In its lowest form at the interface the guest has slipped into or just under the first layer of the Ti, and deeper places there may be lower still.", "r²SCAN": -0.84, "PBEsol": -0.79, "RPBE": -0.77}, {"member": "coincidence interface of RuAl(110) with Ta-terminated WC-type TaN(0001)", "r²SCAN": -0.42, "PBEsol": -0.46, "RPBE": -0.41}, {"member": "metastable form of the coincidence interface of RuAl(110) with O-terminated α-quartz SiO2(0001)", "note": "The clean interface is only metastable. In r²SCAN, at the interface, the final single point has forces of up to 0.38 eV/Å, so the form may lie somewhat lower. In r²SCAN and RPBE, at the interface, the cell without the guest is magnetic, which may be an artefact.", "r²SCAN": -1.17, "PBEsol": -1.13, "RPBE": -1.12}, {"member": "coincidence interface of RuAl(110) with O-terminated α-quartz SiO2(0001)", "note": "In r²SCAN, at the interface, the final single point has forces of up to 0.26 eV/Å, so the form may lie somewhat lower. In r²SCAN and RPBE, at the interface, the cell without the guest is magnetic, which may be an artefact.", "r²SCAN": -1.17, "PBEsol": -1.01, "RPBE": -1.04}]}, {"quantity": "change in the ideal work of separation, in eV for each guest, when the interface is parted into two free faces, with the guest on the face of the wire", "methods_and_checks": [{"for": ["coincidence interface of RuAl(110) with N-terminated TiN(111)", "coincidence interface of RuAl(110) with Si-terminated 3C-SiC(111)", "coincidence interface of RuAl(110) with Ti-terminated TiN(111)", "coincidence interface of RuAl(110) with Ti(0001)", "coincidence interface of RuAl(110) with Ta-terminated WC-type TaN(0001)", "metastable form of the coincidence interface of RuAl(110) with O-terminated α-quartz SiO2(0001)", "coincidence interface of RuAl(110) with O-terminated α-quartz SiO2(0001)"], "about": "r²SCAN relaxations, from a learned potential's search, with the other methods as single points on those structures, scaled to their own lattices. They're at 0 K, with one guest in a small periodic cell. A guest is kept to its named sort of site, in the bulk too, though it may prefer another. In our tests on 6 cases at interfaces, twice the area moved the lowest segregation energy by 0.04 eV on average (8% of the mean size, and at most 0.11 eV), and the change in the work of separation by 0.07 eV on average (8% of the mean size, and at most 0.18 eV). Harder searches on other potentials found a form over 0.05 eV lower, in the bulk or at the interface, in none of 20 random cases, and on the faces in 4 of 20. None of those tests had a compound wire or SiO2. An added guest in a conducting compound has many forms. This sort missed its lab check, of the sign of a guest's effect on adhesion. With the guest in the lowest form that counted on either face, r²SCAN (in some cases r²SCAN+rVV10) had the right sign in 12 of 13 cases where it lowers a measured adhesion, and in 6 of 11 where it raises one (3 of 11 before we found values on oxides' faces unsound, and stopped counting them). With the guest kept on the wire's face those were 9 of 13 and 9 of 11. Most of the measurements are loose, and a bare face can be far more reactive than a real one."}, {"for": ["coincidence interface of RuAl(110) with hcp Co(0001)"], "about": "A guest is kept to its named sort of site, in the bulk too, though it may prefer another. In our tests on 6 cases at interfaces, twice the area moved the lowest segregation energy by 0.04 eV on average (8% of the mean size, and at most 0.11 eV), and the change in the work of separation by 0.07 eV on average (8% of the mean size, and at most 0.18 eV). Harder searches on other potentials found a form over 0.05 eV lower, in the bulk or at the interface, in none of 20 random cases, and on the faces in 4 of 20. None of those tests had a compound wire or SiO2. An added guest in a conducting compound has many forms. This sort missed its lab check, of the sign of a guest's effect on adhesion. With the guest in the lowest form that counted on either face, r²SCAN (in some cases r²SCAN+rVV10) had the right sign in 12 of 13 cases where it lowers a measured adhesion, and in 6 of 11 where it raises one (3 of 11 before we found values on oxides' faces unsound, and stopped counting them). With the guest kept on the wire's face those were 9 of 13 and 9 of 11. Most of the measurements are loose, and a bare face can be far more reactive than a real one."}], "members": [{"member": "coincidence interface of RuAl(110) with N-terminated TiN(111)", "note": "In r²SCAN, on the faces, the cell without the guest is magnetic, which may be an artefact.", "r²SCAN": -0.84, "PBEsol": -0.84, "RPBE": -0.8}, {"member": "coincidence interface of RuAl(110) with Si-terminated 3C-SiC(111)", "note": "In r²SCAN, PBEsol and RPBE, on the faces, the cell without the guest is magnetic, and the guest can change its moments. ", "r²SCAN": -0.39, "PBEsol": -0.37, "RPBE": -0.37}, {"member": "coincidence interface of RuAl(110) with hcp Co(0001)"}, {"member": "coincidence interface of RuAl(110) with Ti-terminated TiN(111)", "note": "In r²SCAN, PBEsol and RPBE, on the faces, the cell without the guest is magnetic, and the guest can change its moments. The clean RuAl parts more easily within itself, so this isn't where the joint would break, and its own atoms may also gain by staying on the other face.", "r²SCAN": -0.48, "PBEsol": -0.45, "RPBE": -0.45}, {"member": "coincidence interface of RuAl(110) with Ti(0001)", "note": "In its lowest form at the interface the guest has slipped into or just under the first layer of the Ti, and deeper places there may be lower still. In r²SCAN, PBEsol and RPBE, on the faces, the cell without the guest is magnetic, and the guest can change its moments. The clean RuAl parts more easily within itself, so this isn't where the joint would break, and its own atoms may also gain by staying on the other face.", "r²SCAN": -0.27, "PBEsol": -0.3, "RPBE": -0.28}, {"member": "coincidence interface of RuAl(110) with Ta-terminated WC-type TaN(0001)", "note": "In r²SCAN, on the faces, the program questioned a state or an energy (lower_energy_magnetic_state). In r²SCAN, on the faces, the cell without the guest is magnetic, which may be an artefact. The clean RuAl parts more easily within itself, so this isn't where the joint would break, and its own atoms may also gain by staying on the other face.", "r²SCAN": -0.7, "PBEsol": -0.64, "RPBE": -0.65}, {"member": "metastable form of the coincidence interface of RuAl(110) with O-terminated α-quartz SiO2(0001)", "note": "The clean interface is only metastable. In r²SCAN, at the interface, the final single point has forces of up to 0.38 eV/Å, so the form may lie somewhat lower. In r²SCAN and RPBE, at the interface, the cell without the guest is magnetic, which may be an artefact. Relaxed again without the guest, the host of the form on the RuAl ends in another form, 0.62 eV below the clean parted cell in r²SCAN. The guest's energies there count from that host. If it takes that form only once the guest has gone, they're too high by as much. In r²SCAN, PBEsol and RPBE, on the faces, the cell without the guest is magnetic, and the guest can change its moments. The clean RuAl parts more easily within itself, so this isn't where the joint would break, and its own atoms may also gain by staying on the other face. So its faces are metastable, and the value of a guest that disturbs them is unsure by up to about 2.1 eV. The bare oxygen-rich face is far more reactive than a real one, and the lowest way of pairing its oxygens wasn't searched for.", "r²SCAN": -0.09, "PBEsol": -0.09, "RPBE": -0.06}, {"member": "coincidence interface of RuAl(110) with O-terminated α-quartz SiO2(0001)", "note": "In r²SCAN, at the interface, the final single point has forces of up to 0.26 eV/Å, so the form may lie somewhat lower. In r²SCAN and RPBE, at the interface, the cell without the guest is magnetic, which may be an artefact. In r²SCAN and RPBE, on the faces, the cell without the guest is magnetic, which may be an artefact. The clean RuAl parts more easily within itself, so this isn't where the joint would break, and its own atoms may also gain by staying on the other face. So its faces are metastable, and the value of a guest that disturbs them is unsure by up to about 1.3 eV. The bare oxygen-rich face is far more reactive than a real one, and the lowest way of pairing its oxygens wasn't searched for.", "r²SCAN": 0.12, "PBEsol": 0.09, "RPBE": 0.06}]}, {"quantity": "change in the ideal work of separation, in eV for each guest, when the interface is parted into two free faces, with the guest on the face of the other material", "methods_and_checks": [{"for": ["coincidence interface of RuAl(110) with N-terminated TiN(111)", "coincidence interface of RuAl(110) with Si-terminated 3C-SiC(111)", "coincidence interface of RuAl(110) with Ti-terminated TiN(111)", "coincidence interface of RuAl(110) with Ti(0001)", "coincidence interface of RuAl(110) with Ta-terminated WC-type TaN(0001)"], "about": "r²SCAN relaxations, from a learned potential's search, with the other methods as single points on those structures, scaled to their own lattices. They're at 0 K, with one guest in a small periodic cell. A guest is kept to its named sort of site, in the bulk too, though it may prefer another. In our tests on 6 cases at interfaces, twice the area moved the lowest segregation energy by 0.04 eV on average (8% of the mean size, and at most 0.11 eV), and the change in the work of separation by 0.07 eV on average (8% of the mean size, and at most 0.18 eV). Harder searches on other potentials found a form over 0.05 eV lower, in the bulk or at the interface, in none of 20 random cases, and on the faces in 4 of 20. None of those tests had a compound wire or SiO2. An added guest in a conducting compound has many forms. This sort missed its lab check, of the sign of a guest's effect on adhesion. With the guest in the lowest form that counted on either face, r²SCAN (in some cases r²SCAN+rVV10) had the right sign in 12 of 13 cases where it lowers a measured adhesion, and in 6 of 11 where it raises one (3 of 11 before we found values on oxides' faces unsound, and stopped counting them). With the guest kept on the wire's face those were 9 of 13 and 9 of 11. Most of the measurements are loose, and a bare face can be far more reactive than a real one."}, {"for": ["coincidence interface of RuAl(110) with hcp Co(0001)"], "about": "A guest is kept to its named sort of site, in the bulk too, though it may prefer another. In our tests on 6 cases at interfaces, twice the area moved the lowest segregation energy by 0.04 eV on average (8% of the mean size, and at most 0.11 eV), and the change in the work of separation by 0.07 eV on average (8% of the mean size, and at most 0.18 eV). Harder searches on other potentials found a form over 0.05 eV lower, in the bulk or at the interface, in none of 20 random cases, and on the faces in 4 of 20. None of those tests had a compound wire or SiO2. An added guest in a conducting compound has many forms. This sort missed its lab check, of the sign of a guest's effect on adhesion. With the guest in the lowest form that counted on either face, r²SCAN (in some cases r²SCAN+rVV10) had the right sign in 12 of 13 cases where it lowers a measured adhesion, and in 6 of 11 where it raises one (3 of 11 before we found values on oxides' faces unsound, and stopped counting them). With the guest kept on the wire's face those were 9 of 13 and 9 of 11. Most of the measurements are loose, and a bare face can be far more reactive than a real one."}], "members": [{"member": "coincidence interface of RuAl(110) with N-terminated TiN(111)", "note": "In r²SCAN, on the faces, the cell without the guest is magnetic, which may be an artefact.", "r²SCAN": -1.43, "PBEsol": -1.54, "RPBE": -1.39}, {"member": "coincidence interface of RuAl(110) with Si-terminated 3C-SiC(111)", "note": "In r²SCAN, PBEsol and RPBE, on the faces, the cell without the guest is magnetic, and the guest can change its moments. ", "r²SCAN": -1.16, "PBEsol": -1.05, "RPBE": -1.22}, {"member": "coincidence interface of RuAl(110) with hcp Co(0001)"}, {"member": "coincidence interface of RuAl(110) with Ti-terminated TiN(111)", "note": "In r²SCAN, PBEsol and RPBE, on the faces, the cell without the guest is magnetic, and the guest can change its moments. The clean RuAl parts more easily within itself, so this isn't where the joint would break, and its own atoms may also gain by staying on the other face.", "r²SCAN": -1.05, "PBEsol": -0.97, "RPBE": -1.03}, {"member": "coincidence interface of RuAl(110) with Ti(0001)", "note": "In its lowest form at the interface the guest has slipped into or just under the first layer of the Ti, and deeper places there may be lower still. In r²SCAN, PBEsol and RPBE, on the faces, the cell without the guest is magnetic, and the guest can change its moments. The clean RuAl parts more easily within itself, so this isn't where the joint would break, and its own atoms may also gain by staying on the other face.", "r²SCAN": -0.71, "PBEsol": -0.63, "RPBE": -0.71}, {"member": "coincidence interface of RuAl(110) with Ta-terminated WC-type TaN(0001)", "note": "In r²SCAN, on the faces, the program questioned a state or an energy (lower_energy_magnetic_state). In r²SCAN, on the faces, the cell without the guest is magnetic, which may be an artefact. The clean RuAl parts more easily within itself, so this isn't where the joint would break, and its own atoms may also gain by staying on the other face.", "r²SCAN": -1.4, "PBEsol": -1.24, "RPBE": -1.3}]}]}